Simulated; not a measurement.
{"formula": "NaNdSe2", "space_group": "R-3m", "property": "relaxed structure and formation energy", "method": {"name": "r²SCAN+rVV10", "program": "our DFT code", "known_error": "On compounds with a large volume per atom in our tests, it missed measured formation enthalpies by 0.06 eV per atom and volumes by 1.7% on average. Its competing phases and elements may have used one too. Put on one zero, their energies agreed within 0.13 meV per atom in nine of ten, but about one magnetic run in fifty ended in another state."}, "notes": ["A learned potential took the relaxation's first steps, and DFT finished it. No distortion of lower symmetry was looked for, except any that an order of spins or orbitals brings, so the crystal may be unstable against one.", "The hull is built from a list of measured and predicted phases of these elements, in the same method. Most of those were relaxed by a learned potential and then loosely by DFT, which in a few left the potential's cell as it was.", "The formation energy is relative to bcc Na, double hcp Nd and trigonal Se.", "Our list of phases has no other structure of this formula, so none was compared.", "Nd is calculated as trivalent, with its 4f electrons held in the core, so their moment and levels are left out. Its PAW file is pslibrary's, regenerated with an added f projector that was set by agreement with VASP.", "Holding 4f in the core leaves false steps in formation energy from one lanthanide to the next. The energy above the hull mostly cancels these steps. A frozen 4f shell overstates the lanthanides' contraction. In our r²SCAN tests against measured cells, insulators' volumes were typically 2% too large with Pr or Nd and 1 to 2% too small with Dy to Tm, against 0.5% too large with Y, La or Lu.", "The gap in r²SCAN+rVV10 is usually too narrow, but the 4f levels that are left out, above all Pr's and Tb's, can really lie inside a wide gap, and make the real one narrower still."], "structure": {"cell": {"a": 4.248, "c": 20.638}, "sites": [["Na", "3a", 0, 0, 0], ["Nd", "3b", 0, 0, 0.5], ["Se", "6c", 0, 0, 0.2468]], "relaxed_in": "r²SCAN+rVV10", "before_relaxation": {"source": "a calculated one from the Materials Project", "space_group": "R-3m", "cell": {"a": 4.267, "c": 20.792}, "sites": [["Na", "3a", 0, 0, 0], ["Nd", "3b", 0, 0, 0.5], ["Se", "6c", 0, 0, 0.2464]]}}, "values": {"formation_energy_eV_per_atom": -1.959, "energy_above_hull_meV_per_atom": 0, "band_gap_eV": 2.08, "gap_is_direct": false, "least_direct_gap_eV": 2.81, "density_g_per_cm3": 5.02, "volume_Å3_per_atom": 26.88, "magnetic_order_without_4f_moments": "none", "dimensions_of_bonding": 3, "is_polar": false, "nearest_neighbours_Å": {"Nd–Se": 2.96, "Na–Se": 3.03}, "neighbours": {"Na": "6 Se at 3.03 Å [NaSe₆ octahedron]", "Nd": "6 Se at 2.96 Å [NdSe₆ octahedron]", "Se": "3 Nd at 2.96 Å and 3 Na at 3.03 Å"}, "lowest_mixture_of_other_formulas": [{"formula": "NaNd5Se8", "space_group": "I-4", "share_of_atoms": 0.7, "formation_energy_eV_per_atom": -2.155, "structure_is_from": "Alexandria"}, {"formula": "Na2Se", "space_group": "Fm-3m", "share_of_atoms": 0.3, "formation_energy_eV_per_atom": -1.253, "structure_is_from": "the Materials Project"}], "energy_above_that_mixture_meV_per_atom": -75}, "notes_on_the_results": {"notes": ["Through its 6 Se, Na shares edges with 6 Na and 6 Nd, and corners with 6 Nd. Through its 6 Se, Nd shares edges with 6 Na and 6 Nd, and corners with 6 Na.", "The relaxed crystal is itself among the listed phases, one from the Materials Project, and the Materials Project or the COD lists a sample in its space group.", "No moments survive from a start with parallel spins.", "The band gap is indirect, from Γ to the zone-boundary point k = (0, 0.5, 1). The least direct gap lies at the zone-boundary point k = (0, 0.5, 1). Here k is in the reciprocal axes of the conventional cell."]}, "run_times": {"relaxation_and_ground_state": ["The learned potential PET-OMat, first guess at the structure, which DFT may not use (4 atoms): 8 s on 4 vCPUs (Intel Xeon).", "Our DFT code, r²SCAN+rVV10 single point, 2 runs (4 atoms): 6 s (108 k-points, spin-polarised) and 7 s (392 k-points) on 4 vCPUs (AMD EPYC).", "Our DFT code, r²SCAN+rVV10 relaxation (4 atoms, 108 k-points, 6 steps): 12 s on 4 vCPUs (AMD EPYC).", "Our DFT code, r²SCAN+rVV10 single point with band energies, 2 runs (4 atoms, 108 k-points): 5 s (bands at 68 k-points) and 5 s (bands at 8 k-points) on 4 vCPUs (AMD EPYC).", "Together these used 2.9 vCPU-minutes."]}}